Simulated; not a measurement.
{"formula": "La2CoGaC", "space_group": "P4/mmm", "property": "optical response and colour of a metal", "method": {"name": "r²SCAN", "program": "dft", "known_error": "In our tests on 21 metals, its reflectance near 633 nm missed the measured one by 4 percentage points in the median, but by 19 to 28 in copper, TiN and AuAl₂, and in an earlier test by 38 in VN."}, "notes": ["The spectrum is that of independent particles, without local fields or spin–orbit coupling. The free electrons' damping isn't calculated, but taken as 0.1 eV. The transitions between bands are smeared by 0.1 eV, and their lifetimes, which would smooth peaks and dips, are left out.", "A reflectance is a flat surface's at normal incidence, and the colour is that of its mirror reflection in daylight. They and ε are means over polarisations. The film is free-standing and has that mean ε, and the sunlight is AM1.5G. The sphere is far smaller than the wavelength, and a value for a range is a mean over photon energy.", "These are the figures of the magnetic order that is given, and can change much with that order. The plasma energy and colour can be far off if the moments are false. r²SCAN misplaces the f levels of La, so the transitions from or to them are unreliable.", "The lowest plasmon is taken as the first energy at which ε₁ rises through zero with an ε₂ under 2, or under 5 if that zero is sharp. The strongest peak of energy loss can lie far higher. Over 8 eV ε₁ often grazes zero, so the plasmon can be many eV wide, and another zero could have counted. Its energy hasn't been tested against measurement.", "The remaining notes are on the crystal's structure and ground state.", "r²SCAN puts the magnetic metals Cr, Fe and Co too low in energy beside many of their compounds, so one that has been made can seem unstable, most of all where that element is among its competing phases.", "r²SCAN can give a metal moments that are too large, or that the real one lacks, and can choose the wrong order."], "structure": {"cell": {"a": 5.416, "c": 3.653}, "sites": [["La", "2e", 0, 0.5, 0.5], ["Co", "1a", 0, 0, 0], ["Ga", "1c", 0.5, 0.5, 0], ["C", "1b", 0, 0, 0.5]], "relaxed_in": "r²SCAN", "starting_structure": "a calculated one from the Alexandria database"}, "values": {"unscreened_plasma_energy_of_free_electrons_eV": 2.61, "least_unscreened_plasma_energy_over_polarisations_eV": 2.41, "polarisation_of_plasmon_and_onset": "across c", "lowest_plasmon_eV": 13.17, "interband_onset_eV": null, "reflectance_percent": {"450 nm": 51, "550 nm": 53, "633 nm": 59, "650 nm": 60}, "permittivity_at_633_nm": {"ε1": -7.2, "ε2": 16}, "interband_ε2": {"0.5 eV": 78, "0.75 eV": 56, "1 eV": 37, "1.25 eV": 25, "1.5 eV": 28, "2 eV": 15, "3 eV": 9.4, "5 eV": 6.2}, "plasmonic_quality_−ε1/ε2_at_633_nm": 0.45, "colour_CIELAB": {"L*": 79, "a*": 3, "b*": 4, "C*": 5}, "sunlight_absorbed_by_an_opaque_piece_percent": 40, "daylight_through_a_10_nm_film_percent": 31, "width_of_hyperbolic_range_eV": 0.0, "absorption_of_a_small_sphere_in_water_um2_per_um3": {"400 to 700 nm": 21, "700 to 1350 nm": 5.5}, "mean_interband_ε2_from_800_to_2500_nm": 41}, "ground_state": {"method": "r²SCAN", "program": "dft", "energy_above_hull_meV_per_atom": 66, "magnetic_order": "antiferromagnetic"}, "notes_on_the_results": {"notes": ["The free electrons' plasma energy is 2.61 eV (2.7 across c and 2.4 along c). The plasmon is given for light polarised across c, where the crystal conducts best. That polarisation's ε₁ first rises through zero at 4.33 eV, but with an ε₂ of 5.5 that is too damped to count as a plasmon. The lowest zero that is sharp, or has little loss, is the plasmon at 13.17 eV.", "For light polarised across c, the ε₂ of the transitions between bands is already over 1 at 0.3 eV, the lowest energy that is looked at, so no onset is given. A clear window, in which it stays under 1 just above the plasmon, is looked for only where the plasmon lies under 5 eV.", "At 633 nm, by axis, ε is −2.9 + 14i across c and −16 + 21i along c. Depending on the polarisation, it reflects 52% across c and 71% along c, a contrast of 19 points.", "The absorption of a small sphere of it in water has no strong, clear peak between 0.5 and 5 eV, but rises to 73 μm² per μm³ by 5 eV. The sphere's plasmon needs ε₁ near −3.5 and a small ε₂.", "From 4.33 eV to 4.95 eV, ε₁ is negative for one polarisation and positive for another, and that is the widest of several such stretches. But to count as hyperbolic it has to be larger in size than ε₂ in both, and no such range is 0.05 eV wide. Within that stretch it comes nearest at 4.48 eV, where ε is 0.69 + 5.8i across c and −2.5 + 6.7i along c."]}, "run_times": {"this_property": ["r²SCAN single point with independent-particle optics (10 atoms, 8×8×8 k-mesh, 176 bands, k·p interpolation between the k-points, spin-polarised): 79 s on 16 vCPUs (AMD EPYC)."]}}